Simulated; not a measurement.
{"formula": "Cu(IO3)2", "space_group": "P2_1/m", "property": "magnetic ground state among collinear orders", "method": {"name": "r²SCAN+rVV10", "program": "dft", "known_error": "On insulators without a U in our tests, it told rightly whether a magnet has a net moment or is an antiferromagnet in 124 of 135, missed measured ordered moments by 0.4 μB on average, and gave an order to 9 of 22 that really have none. Its competing phases and elements may have used one too. Put on one zero, their energies agreed within 0.13 meV per atom in nine of ten, but about one magnetic run in fifty ended in another state."}, "notes": ["The moments are spins alone, and a site's is that within a sphere whose radius is about 0.4 of its atom's shortest bond.", "A label such as O1 counts that element's sites, in the structure's order.", "The values with spin–orbit coupling rest on a further run, with no atom moved and the spins started along c. All the others leave it out.", "Without a U, the gap in r²SCAN+rVV10 of a compound with moments on an open d shell can be several times too narrow."], "caution": "Some of these results are doubtful; see the notes after them.", "values": {"magnetic_order": "ferromagnetic", "kind_of_order_is_decided_in_this_method": false, "net_moment_μB_per_formula_unit": 1.0, "magnetisation_T": 0.092, "site_moments_μB": {"Cu": 0.69, "O1": 0.13, "O3": 0.05}, "with_spin_orbit": {"sizes_of_spin_moments_μB": {"Cu": 0.69}, "net_spin_moment_μB_per_formula_unit": 1.0}, "without_it_on_the_same_k_points": {"sizes_of_spin_moments_μB": {"Cu": 0.69}, "net_spin_moment_μB_per_formula_unit": 1.0}, "list_of_orders": [{"order": "spins opposed in none of the Cu–Cu pairs at 3.14 Å, none at 4.94 Å and all at 8.16 Å", "energy_meV_per_magnetic_atom": -0.1}, {"order": "parallel spins", "energy_meV_per_magnetic_atom": 0}, {"order": "spins opposed in none of the Cu–Cu pairs at 3.14 Å, all at 4.94 Å and all at 8.16 Å", "energy_meV_per_magnetic_atom": 1.3}, {"order": "spins opposed in none of the Cu–Cu pairs at 3.14 Å, all at 4.94 Å and half at 8.16 Å", "energy_meV_per_magnetic_atom": 1.4}, {"order": "spins opposed in all of the Cu–Cu pairs at 3.14 Å, none at 4.94 Å and none at 8.16 Å", "energy_meV_per_magnetic_atom": 10.3}]}, "structure": {"cell": {"a": 4.943, "b": 6.276, "c": 8.157, "beta": 91.91}, "sites": [["Cu", "2a", 0, 0, 0], ["I", "2e", 0.0271, 0.25, 0.6563], ["I", "2e", 0.4645, 0.25, 0.2639], ["O", "2e", 0.1378, 0.25, 0.8804], ["O", "2e", 0.6995, 0.25, 0.1023], ["O", "4f", 0.2393, 0.0309, 0.1913], ["O", "4f", 0.2478, 0.0349, 0.5956]], "relaxed_in": "r²SCAN+rVV10", "starting_structure": "a calculated one from the Materials Project"}, "ground_state": {"method": "r²SCAN+rVV10", "program": "dft", "energy_above_hull_meV_per_atom": 0}, "notes_on_the_results": {"notes": ["By their coarse meshes of k-points, the list's energies can be several meV off.", "The magnetic order is undecided, since the lowest states are too close to rank with confidence. One of them has opposed spins and no net moment, and the values are for another.", "No state is clearly lower than this one, of those found from 14 collinear starts. The list's distances and energies, per Cu, are from rougher runs with fewer k-points, on the structure relaxed from parallel spins. With the full k-points, and relaxed only where that promised a gain, the best other state lies 0.1 meV per Cu lower. That is so slight that parallel spins are shown by convention. The gap depends on the order: in r²SCAN+rVV10 and on the same k-points, another state, with opposed spins and no net moment, has a gap that is 0.11 eV wider. The list leaves out further states, from +1.4 up."]}}